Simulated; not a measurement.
{"formula": "Ca2YMoO6", "space_group": "P2_1/c", "property": "refractive index and optical absorption", "method": {"name": "r²SCAN+U by independent particles, moved to HSE06's gap, without excitons, local fields, phonons or spin–orbit coupling", "program": "dft", "known_error": "We have no test on magnets, and in our tests on 54 other crystals with direct gaps over 1.2 eV, it missed the refractive index measured below the gap by 3% on average."}, "notes": ["Those differ slightly, which adds to the error of any difference between the runs, and can by itself fail a check.", "In a magnet one shift for all transitions is crude, and those within an ion's own shell, which colour many such crystals, are missing.", "The onsets share the error of HSE06's gap. In our one test on a magnet of a 4d or 5d metal HSE06's gap was about 2 eV wider than the measured one, and in 44 magnetic insulators of 3d metals it missed by 0.7 eV on average.", "Coordinates of k are in the reciprocal axes of the conventional cell.", "The remaining notes are on the crystal's structure and ground state.", "The gap in r²SCAN+U may be too narrow, but a U on Mo or W can also open a gap in a crystal that is really a metal.", "r²SCAN+U can choose the wrong magnetic order, or give one to a crystal that really has none.", "A U can give moments to a compound with one d electron that really has none, as it does the metal SrVO₃, and VO₂, whose ions really pair."], "caution": "Some of these results are doubtful; see the notes after them.", "structure": {"cell": {"a": 5.547, "b": 5.792, "c": 9.839, "beta": 125.08}, "sites": [["Ca", "4e", 0.2385, 0.0566, 0.7499], ["Y", "2a", 0, 0, 0], ["Mo", "2d", 0.5, 0, 0.5], ["O", "4e", 0.1656, 0.1762, 0.4492], ["O", "4e", 0.2564, 0.7099, 0.4354], ["O", "4e", 0.377, 0.0494, 0.2652]], "relaxed_in": "r²SCAN+U (U = 2.7 eV on Mo)", "starting_structure": "a calculated one from the Alexandria database"}, "values": {"refractive_index_at_long_wavelengths": 2.16, "electronic_permittivity": 4.66, "refractive_index_at_589_nm": 2.12, "refractive_index_at_589_nm_by_polarisation": {"at 56° from a": 2.17, "along b": 2.05, "at 21° from c": 2.16}, "birefringence_at_long_wavelengths": 0.077, "birefringence_at_589_nm": 0.115, "abbe_number": null, "onset_of_direct_absorption_at_1_per_μm_eV": 1.85, "onset_above_band_gap_eV": 0.6, "onset_of_direct_absorption_at_10_per_μm_eV": 2.05, "direct_absorption_at_589_nm_per_μm": 12, "efficiency_of_an_ideal_solar_cell_0.5_μm_thick_by_direct_absorption_percent": 10.1}, "ground_state": {"method": "r²SCAN+U", "program": "dft", "energy_above_hull_meV_per_atom": 30, "magnetic_order": "ferromagnetic", "kind_of_order_is_decided_in_this_method": false}, "notes_on_the_results": {"notes": ["Every transition is moved up by 0.41 eV, which makes the least direct gap 1.56 eV, as in HSE06. The band gap in HSE06 is 1.25 eV, and without phonons nothing is absorbed between the two.", "The transition across r²SCAN+U's least direct gap, at a point near k = (0.05, 0, 0.35), is forbidden or nearly so: its Kane energy 2|p|²/m is under 0.01 eV. The first transition at that point whose mean Kane energy is 1 eV or more lies 2.27 eV higher.", "The polarisations' onsets lie close together: their spread, from where one reaches 1 per μm to where all do, is 0.07 eV.", "Up to 9 eV, the mean ε₂, smoothed, has peaks of 1.6 at 2.1 eV and 4.0 at 4.9 eV.", "Light of 589 nm lies above the direct gap, so the index there is the real part of a complex one, which we haven't tested and which can change fast with the wavelength. The mean index doesn't rise from 656 nm to 486, where it is 2.42 and 2.15, so it has no Abbe number.", "Sunlight (AM1.5G) offers 37.4 mA/cm² above the band gap of 1.25 eV, of which a film 500 nm thick on a mirror, with no reflection at its front, absorbs 11.9 by direct transitions. With only the radiative loss of a perfect absorber with that gap, a film's efficiency would be 10.1%. With so indirect a gap a real film also absorbs with a phonon's help, as silicon does, and could be far more efficient.", "HSE06 can hold up moments and open a false gap in a compound of a 4d or 5d metal that is really a metal, as many ruthenates and molybdates are.", "The remaining notes are on the crystal's structure and ground state.", "The magnetic order is undecided, since the lowest states are too close to rank with confidence.", "The gap depends on the order: in r²SCAN+U and on the same k-points, another state, with opposed spins and no net moment, has a gap that is 0.39 eV wider."]}, "run_times": {"this_property": ["HSE06 single point with band energies (20 atoms, 36 k-points, bands at 7 k-points, spin-polarised): 90 s on 16 vCPUs (AMD EPYC).", "PBEsol+U single point, 2 runs (20 atoms, 12 k-points, spin-polarised): 10 to 11 s each on 4 vCPUs (AMD EPYC).", "PBEsol+U search for the lowest filling of the orbitals (20 atoms, 12 k-points, spin-polarised, light settings): 1.9 min on 4 vCPUs (AMD EPYC).", "HSE06 single point with band energies (20 atoms, 36 k-points, bands at 7 k-points, spin-polarised): 5.7 min on 16 vCPUs (AMD EPYC).", "r²SCAN+U single point with independent-particle optics, 2 runs (20 atoms, 160 k-points, spin-polarised): 64 s (1 k-point for the optics, 66 empty bands) and 19 min (98 empty bands) on 16 vCPUs (AMD EPYC).", "Together these used 7.4 vCPU-hours."]}}